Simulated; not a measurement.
{"formula": "CaPd3Pt2", "space_group": "P6/mmm", "property": "optical response and colour of a metal", "method": {"name": "r²SCAN", "program": "dft", "known_error": "In our tests on 21 metals, its reflectance near 633 nm missed the measured one by 4 percentage points in the median, but by 19 to 28 in copper, TiN and AuAl₂, and in an earlier test by 38 in VN."}, "notes": ["The spectrum is that of independent particles, without local fields or spin–orbit coupling. The free electrons' damping isn't calculated, but taken as 0.1 eV. The transitions between bands are smeared by 0.1 eV, and their lifetimes, which would smooth peaks and dips, are left out.", "A reflectance is a flat surface's at normal incidence, and the colour is that of its mirror reflection in daylight. They and ε are means over polarisations. The film is free-standing and has that mean ε, and the sunlight is AM1.5G. The sphere is far smaller than the wavelength, and a value for a range is a mean over photon energy.", "The lowest plasmon is taken as the first energy at which ε₁ rises through zero with an ε₂ under 2, or under 5 if that zero is sharp. The strongest peak of energy loss can lie far higher."], "structure": {"cell": {"a": 5.328, "c": 4.39}, "sites": [["Ca", "1a", 0, 0, 0], ["Pd", "3g", 0.5, 0, 0.5], ["Pt", "2c", "1/3", "2/3", 0]], "relaxed_in": "r²SCAN", "starting_structure": "a calculated one from the Alexandria database"}, "values": {"unscreened_plasma_energy_of_free_electrons_eV": 5.17, "least_unscreened_plasma_energy_over_polarisations_eV": 4.29, "polarisation_of_plasmon_and_onset": "along c", "lowest_plasmon_eV": 7.59, "interband_onset_eV": null, "reflectance_percent": {"450 nm": 60, "550 nm": 64, "633 nm": 66, "650 nm": 66}, "permittivity_at_633_nm": {"ε1": -10, "ε2": 20}, "interband_ε2": {"0.5 eV": 70, "0.75 eV": 47, "1 eV": 41, "1.25 eV": 36, "1.5 eV": 25, "2 eV": 19, "3 eV": 9.2, "5 eV": 5.6}, "plasmonic_quality_−ε1/ε2_at_633_nm": 0.5, "colour_CIELAB": {"L*": 84, "a*": -1, "b*": 4, "C*": 4}, "sunlight_absorbed_by_an_opaque_piece_percent": 32, "daylight_through_a_10_nm_film_percent": 24, "width_of_hyperbolic_range_eV": 0.0, "absorption_of_a_small_sphere_in_water_um2_per_um3": {"400 to 700 nm": 18, "700 to 1350 nm": 4.0}, "mean_interband_ε2_from_800_to_2500_nm": 42}, "ground_state": {"method": "r²SCAN", "program": "dft", "energy_above_hull_meV_per_atom": 100, "magnetic_order": "none"}, "notes_on_the_results": {"notes": ["The free electrons' plasma energy is 5.17 eV (4.3 across c and 6.6 along c). The plasmon is given for light polarised along c, where the crystal conducts best. With the transitions between bands, the lowest plasmon lies at 7.59 eV, where that polarisation's ε₁ rises through zero and ε₂, with the free electrons' part, is 1.5. By axis, the lowest plasmons are: none under 8 eV (a zero at 7.72 eV is too damped) across c and 7.59 eV along c.", "For light polarised along c, the ε₂ of the transitions between bands is already over 1 at 0.3 eV, the lowest energy that is looked at, so no onset is given. A clear window, in which it stays under 1 just above the plasmon, is looked for only where the plasmon lies under 5 eV.", "At 633 nm, by axis, ε is −6.5 + 22i across c and −18 + 17i along c. Depending on the polarisation, it reflects 61% across c and 75% along c, a contrast of 13 points by the unrounded values.", "The absorption of a small sphere of it in water has no strong, clear peak between 0.5 and 5 eV, but rises to 92 μm² per μm³ by 5 eV. The sphere's plasmon needs ε₁ near −3.5 and a small ε₂.", "From 7.60 eV to 7.71 eV, ε₁ is negative for one polarisation and positive for another. But to count as hyperbolic it has to be larger in size than ε₂ in both, and no such range is 0.05 eV wide. Within that stretch it comes nearest at 7.69 eV, where ε is −0.08 + 2.0i across c and 0.05 + 1.4i along c."]}, "run_times": {"this_property": ["r²SCAN single point with independent-particle optics (6 atoms, 640 k-points, 114 bands, k·p interpolation between the k-points): 90 s on 4 vCPUs (Intel Xeon)."]}}